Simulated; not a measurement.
{"formula": "Pb2ZrTiO6", "space_group": "P4mm", "property": "Seebeck coefficient against doping and temperature", "of": {"carriers": "electrons"}, "method": {"name": "Boltzmann equation at a constant relaxation time, on r²SCAN's bands with spin–orbit coupling", "program": "The DFT code and BoltzTraP2 26.3.1"}, "notes": ["BoltzTraP2 interpolated the bands from 159 k-points that symmetry leaves distinct, and misses further points near the edges by about 1 meV.", "Each mass is that of one parabolic band with as many electrons and the same conductivity or Seebeck coefficient.", "The values without an axis are for grains of all orientations side by side.", "While one sign of carrier conducts, the coefficient depends on how the relaxation time changes with energy, and not on its length. The second set of values has scattering in proportion to the density of states, which in doped crystals missed measurements by more, nearly always falling short, and sometimes had the wrong sign.", "The highest power factor is sought among the dopings of 10¹⁷ to 10²¹ per cm³ that give the coefficient the carriers' own sign, and leave the Fermi level within 0.5 eV of the gap.", "Doping only moves the Fermi level in the static crystal's bands, which is crude at 10²¹ per cm³. Phonon drag and polarons are left out, and whether the crystal can be so doped or so heated isn't calculated.", "The remaining notes are on the crystal's structure and ground state.", "The gap in r²SCAN is typically 20 to 30% too narrow, by our tests.", "With spin–orbit coupling a gap in r²SCAN is usually too narrow, so it needn't be nearer the real one than the gap without."], "caution": "Some of these results are doubtful; see the notes after them.", "values": {"net_doping_per_cm3": [1e+18, 1e+19, 1e+20, 1e+21], "seebeck_coefficient_microvolt_per_K": {"300 K": [-396, -213, -138, -60], "600 K": [-597, -404, -243, -107], "900 K": [-694, -497, -309, -143]}, "seebeck_coefficient_with_scattering_by_density_of_states_microvolt_per_K": {"300 K": [-328, -134, 15, -35], "600 K": [-448, -252, -77, -33], "900 K": [-536, -339, -153, -44]}, "seebeck_coefficient_by_axis_microvolt_per_K": {"a": {"300 K": [-415, -237, -175, -62], "600 K": [-633, -440, -269, -110], "900 K": [-713, -516, -324, -145]}, "c": {"300 K": [-376, -186, -60, -49], "600 K": [-518, -324, -161, -91], "900 K": [-625, -429, -248, -132]}}, "conductivity_over_relaxation_time_1e18_per_ohm_m_s": {"300 K": [0.061, 0.58, 3.8, 25], "600 K": [0.037, 0.36, 3.1, 23], "900 K": [0.027, 0.27, 2.6, 21]}, "conductivity_over_relaxation_time_by_axis_1e18_per_ohm_m_s": {"a": {"300 K": [0.048, 0.47, 3.9, 33], "600 K": [0.038, 0.37, 3.5, 31], "900 K": [0.032, 0.32, 3.1, 27]}, "c": {"300 K": [0.087, 0.81, 3.6, 9.0], "600 K": [0.034, 0.33, 2.3, 9.0], "900 K": [0.018, 0.18, 1.5, 8.6]}}, "fermi_level_above_the_conduction_band_bottom_eV": {"300 K": [-0.06, 0.01, 0.11, 0.24], "600 K": [-0.2, -0.08, 0.05, 0.23], "900 K": [-0.39, -0.21, -0.03, 0.2]}, "conductivity_mass_in_electron_masses": {"300 K": [0.46, 0.48, 0.74, 1.1], "600 K": [0.77, 0.79, 0.9, 1.2], "900 K": [1.0, 1.0, 1.1, 1.3]}, "seebeck_mass_in_electron_masses": {"300 K": [0.47, 0.5, 1.2, 2.0], "600 K": [1.1, 1.2, 1.5, 2.0], "900 K": [1.6, 1.6, 1.7, 1.9]}, "highest_power_factor_over_relaxation_time_1e10_W_per_m_K2_s": {"300 K": 13, "600 K": 29, "900 K": 44}, "doping_at_that_power_factor_per_cm3": {"300 K": 4e+20, "600 K": 6e+20, "900 K": 8e+20}, "seebeck_coefficient_at_that_power_factor_microvolt_per_K": {"300 K": -106, "600 K": -141, "900 K": -159}, "gap_of_these_bands_eV": 2.63}, "structure": {"cell": {"a": 5.646, "c": 4.324}, "sites": [["Pb", "2c", 0.5, 0, 0], ["Zr", "1a", 0, 0, 0.4384], ["Ti", "1b", 0.5, 0.5, 0.4486], ["O", "1a", 0, 0, 0.8948], ["O", "1b", 0.5, 0.5, 0.8516], ["O", "4d", 0.2584, 0.2584, 0.3537]], "relaxed_in": "r²SCAN", "starting_structure": "a calculated one from the Materials Project"}, "ground_state": {"method": "r²SCAN", "program": "dft", "energy_above_hull_meV_per_atom": 21, "magnetic_order": "none"}, "notes_on_the_results": {"notes": ["The bands have a gap of 2.63 eV, against a gap of 2.80 eV without spin–orbit coupling.", "Within 0.3 eV of their bottom, the conduction bands have minima at Z (one valley) and at Z (one valley, 0.14 eV higher). Valleys with a barrier of under 15 meV between them count as one."], "on_the_method": {"known_error": "In our only tests with gaps over 1 eV in r²SCAN, on three oxides and TiCoSb, whose gaps reach 2.2 eV, it fell short of all 14 measured coefficients, typically by a third."}}, "run_times": {"this_property": ["r²SCAN+SOC single point with band energies, 3 runs (10 atoms, 72 k-points): from 13 s (bands at 42 k-points) to 22 s (bands at 98 k-points) on 16 vCPUs (AMD EPYC), summing to 52 s.", "BoltzTraP2, band interpolation and Boltzmann transport (10 atoms, 14 bands, 159 irreducible k-points): 7 s on 4 vCPUs (AMD EPYC).", "BoltzTraP2, band interpolation and search for valleys (10 atoms, 14 bands, 159 irreducible k-points): 3 s on 4 vCPUs (AMD EPYC).", "Together these used 15 vCPU-minutes."]}}